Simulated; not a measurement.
{"property": "capture of carriers at a defect's level", "host": "monoclinic HfO₂", "formula": "HfO2", "space_group": "P2_1/c", "defect": "Ti on a site of Hf next to a vacancy of Hf", "symbol": "Ti_Hf–v_Hf", "level": "(-2/-3)", "method": "Every value is calculated by DFT, and not measured, in our plane-wave PAW DFT code. Each is under its method's name: the screened hybrid HSE06; DD-r²SCAN, which is r²SCAN with a share of 1/ε∞ = 0.22 of unscreened exact exchange; the middle-range hybrid HISS; or plain r²SCAN, whose gap is too narrow. The cell has 144 sites, on r²SCAN's lattice, with one mean-value k-point and smooth cutoffs centred on 510 eV (HSE06 and HISS) and 540 eV (DD-r²SCAN and r²SCAN). Each charge's start came from a search of many sites, shapes and spins in r²SCAN and HSE06, on an earlier build. HSE06 relaxed those starts. To find two states that a downhill path joins, one charge's structure is then given the other charge and relaxed. Each method relaxed both states at those spins, and followed each along the line through the minima, with closed shells kept unpolarised. Lower electronic states were searched for at both minima's structures, and not at the other points. The points take a looser SCF tolerance than the default, which moved a test's energy by under 0.2 meV. Where the carrier leaves its orbital on the defect, the difference of the two curves is extended as a straight line. Levels have Kumagai and Oba's correction (Phys. Rev. B 89, 195205), and count from that method's own band edges. The ions beyond the cell are added, as a second vibration that a point charge displaces, to the relaxation energies, Huang–Rhys factors, light, barriers and cross-sections. Cross-sections follow Alkauskas, Yan and Van de Walle (Phys. Rev. B 90, 075202), on each method's anharmonic curves. All take HSE06's electron–phonon coupling with the bands within 26 meV of the edge, uncorrected for the cell's charge, and a point charge's Sommerfeld factor at HSE06's harmonic mean mass. That analysis is by our own code. There is no spin–orbit coupling, dispersion term, vibrational entropy or narrowing of the gap by vibrations.", "lab_check": {"result": "This kind missed most of the marks that were set before it was compared with measurements. Only its levels passed. The figures are HSE06's, mostly for Si, Ge and GaN, and no gate oxide or silicon nitride was checked.", "levels": "Passed in HSE06 and DD-r²SCAN, and missed in the other two. 55 of 57 were found, and missed by 0.13 eV on average (10% of the gap), and by up to 0.67. DD-r²SCAN's missed by 0.13, HISS's by 0.18 and r²SCAN's by 0.28. Differences within a host missed by 0.14 eV, which is 90% of their mean size, though those over 0.2 eV had the right sign in 93% of pairs. The only three in oxides (Ga₂O₃ and ZnO) were all about 0.4 eV too shallow (34 to 71% of their depth). HSE06's gaps of GaN and AlN are 8% too narrow, and the other hybrids' 5 to 16% too wide. Oxides' gaps may be further off.", "relaxation_energies": "Missed. 20 were too large by 0.17 eV on average (53% of the measured mean), as an offset and not a factor, and the other hybrids' were larger still. In GaN about 0.07 eV of that comes from how the measured ones are defined. Changes within a host were good to 28%, and those over 0.1 eV had the right sign in 96% of pairs. Ten phonon energies were 37% too low, largely as they leave out the ions beyond the cell.", "light": "Missed. All 16 energies were too low, by 0.45 eV on average (17%; DD-r²SCAN's missed by 12% and HISS's by 11%) and by up to 1.3 in ZnO, though changes over 0.2 eV within a host all had the right sign. Ten widths in GaN were within 11% on average, but their order was unreliable.", "cross_sections": "Missed badly. 30 of 44 got a value. The 16 that release under three times their relaxation energy were off by a median factor of 10, and by up to 10⁵. The other 14 were off by a median factor of about 6,000, and by up to 10¹⁰ or more, nearly all too low, as were all 7 at attractive centres.", "barriers": "Missed. The cross-sections' own had a value for only 11, which missed by 0.02 eV on average, or as much as their size. Of the 16 classical barriers on the curves, 8 were under 0.1 eV, and the rest were 0.12 to 2.3 eV. So a high barrier or a small cross-section here doesn't show that the real capture is slow."}, "known_error": "A random sample, of 69 levels of 25 defects, was repeated in HSE06 in a cell about twice as large, at one k-point. In gaps over 2 eV the levels moved by 0.3% of the gap on average, the relaxation energies by 1.5% of their mean and the barriers by 5% of theirs. In narrower gaps those were 1.3%, 7% and 27%, the last mostly in a few cases. Cross-sections typically moved under twofold, but at worst by over 10⁵ (in Ge). By the later, fuller set of those repeats, about one in nine distances between the minima, and one in seven Huang–Rhys factors, moved by 10% or more. Searching 26 crossings in all coordinates changed their barriers by about 20% of their mean, and lowered 5 by over 0.1 eV. In a small cell, VASP's HSE06 repeated 172 sums of the two relaxation energies to 0.3% of their mean in the wider gaps, and to 0.5% in the narrower. In one more it ended in another electronic state, and was 55% higher. A barrier that rests on an extended curve is rough. Searching 61 defects again, with three times the random moves, found a lower state at 7 of their 183 stable charges (4%).", "definitions": "Q is the mass-weighted distance along the straight line from the higher charge's minimum (x = 0) to the lower's (x = 1). A charge's relaxation energy is its energy at the other's structure above its own minimum. Its phonon energy is from the cell's curvature along Q about that minimum, and its Huang–Rhys factor counts the phonons in its relaxation. A barrier on the curves is the least classical energy at which the two states meet, with the carrier at its band's edge. Tunnelling or a crossing off the line can make a real activation energy far lower, and a repulsive centre's field adds to it. Marcus's is (released − λ)²/4λ, for the mean relaxation energy λ, where the two are within twofold. A capture is inverted if it releases more than the final charge's relaxation energy. Light's energies are vertical ones, between the level and that band's edge. They're given where they lie in the gap and both charges keep the carrier on the defect, and don't show that it glows. A width is at half height, for a Gaussian. It takes one vibration along the line for all those in the cell, and so is narrower than they would give wherever soft and stiff ones both take part. A cross-section is for direct capture by many phonons alone, into one final structure, and is the coefficient over √(3kT/m), with the density-of-states mass. It leaves out capture through excited or hydrogen-like states, other vibrations, Auger capture and light, so a real one can be far larger. The carrier is taken to be in its band, though many oxides trap holes by themselves. A host's atom between the sites, with an empty site beside it, has sometimes just swung aside by about 1 Å, with its bonds whole. A small v is a vacancy.", "notes_with_values_in_HSE06_unless_they_name_another_method": ["In this host HSE06 traps a hole with no defect, about 0.11 eV from its band's edge. So a defect binds one only by as much as its level is deeper than that.", "Some of these results are doubtful; see the notes after them."], "band_gap_eV": {"HSE06": 5.72, "DD-r²SCAN": 6.58, "HISS": 6.58, "r²SCAN": 4.59}, "level_above_valence_band_eV": {"HSE06": 1.71, "DD-r²SCAN": 1.95, "HISS": 2.22, "r²SCAN": 0.7}, "distance_between_the_minima_u½Å": {"HSE06": 6.32, "DD-r²SCAN": 6.35, "HISS": 6.51, "r²SCAN": 6.25}, "longest_move_of_an_atom_Å": {"HSE06": 0.91, "DD-r²SCAN": 0.93, "HISS": 0.99, "r²SCAN": 0.87}, "part_of_each_relaxation_energy_from_ions_beyond_the_cell_eV": 0.28, "states": [{"charge": -2, "net_spin_μB": 0, "structure_in_HSE06": "One O lies between the sites, with 1 O at 1.45 Å and 3 Hf at 2.05 to 2.75 Å. One Ti lies on a 7-fold site of Hf, with 7 O at 1.70 to 2.60 Å. A 7-fold site of Hf is empty, 3.17 Å from the O and 3.74 Å from the Ti. A 3-fold site of O is empty, 1.17 Å from the O and 3.83 Å from the Ti. The two empty sites are 2.05 Å apart. Those two atoms are 4.04 Å apart.", "relaxation_is_a_rough_one_from_an_extended_curve_in": "HSE06 and DD-r²SCAN", "relaxation_energy_eV": {"HSE06": 2.39, "DD-r²SCAN": 2.57, "HISS": 3.13, "r²SCAN": 1.11}, "phonon_energy_meV": {"HSE06": 42, "DD-r²SCAN": 43, "HISS": 46, "r²SCAN": 38}, "Huang_Rhys_factor": {"HSE06": 54.0, "DD-r²SCAN": 57.0, "HISS": 65.0, "r²SCAN": 25.0}}, {"charge": -3, "net_spin_μB": 1, "structure_in_HSE06": "One Ti lies on a 7-fold site of Hf, with 7 O at 1.70 to 2.56 Å. A 7-fold site of Hf is empty, 3.76 Å from the Ti.", "relaxation_energy_eV": {"HSE06": 4.07, "DD-r²SCAN": 4.2, "HISS": 3.93, "r²SCAN": 3.98}, "phonon_energy_meV": {"HSE06": 26, "DD-r²SCAN": 27, "HISS": 28, "r²SCAN": 26}, "Huang_Rhys_factor": {"HSE06": 150.0, "DD-r²SCAN": 150.0, "HISS": 130.0, "r²SCAN": 150.0}}], "electron_capture": {"reaction": "Ti_Hf–v_Hf(-2) + e⁻ → Ti_Hf–v_Hf(-3)", "centre": "repulsive", "energy_released_eV": {"HSE06": 4.01, "DD-r²SCAN": 4.63, "HISS": 4.35, "r²SCAN": 3.89}, "barrier_rests_on_an_extended_curve_in": "HSE06, DD-r²SCAN, HISS and r²SCAN", "barrier_on_the_curves_eV": {"HSE06": 0.02, "DD-r²SCAN": 0.0, "HISS": 0.04, "r²SCAN": 0.01}, "Marcus's_barrier_eV": {"HSE06": 0.05, "DD-r²SCAN": 0.11, "HISS": 0.05}, "emitted_light_eV": {"DD-r²SCAN": 0.43, "HISS": 0.42}, "no_cross_section": "No usable electron–phonon coupling was obtained."}, "hole_capture": {"reaction": "Ti_Hf–v_Hf(-3) + h⁺ → Ti_Hf–v_Hf(-2)", "centre": "attractive", "energy_released_eV": {"HSE06": 1.71, "DD-r²SCAN": 1.95, "HISS": 2.22, "r²SCAN": 0.7}, "barrier_rests_on_an_extended_curve_in": "r²SCAN", "Marcus's_barrier_eV": {"HSE06": 0.18, "DD-r²SCAN": 0.15, "HISS": 0.12}, "absorbed_light_that_frees_the_carrier_eV": {"DD-r²SCAN": 6.15, "HISS": 6.15}, "no_cross_section": "No usable electron–phonon coupling was obtained."}, "agreement_between_methods": {"the_level_lies": {"in the gap's lower half": "HSE06, DD-r²SCAN, HISS and r²SCAN"}, "the_lower_barrier_on_the_curves_is": {"the electron's": "HSE06, DD-r²SCAN, HISS and r²SCAN"}, "the_electron's_capture_is": {"not inverted": "HSE06 and r²SCAN", "inverted": "DD-r²SCAN and HISS"}, "the_hole's_capture_is": {"not inverted": "HSE06, DD-r²SCAN, HISS and r²SCAN"}, "range_of_λ_among_the_hybrids_as_percent_of_its_mean": 9}, "atoms_in_HSE06": {"orbital_that_takes_the_carrier": "By Löwdin's projections at x = 0.5 and one k-point, which can make like atoms differ, it has 46% on O1 (mostly p) and 40% on O2 (mostly p), and 2% on the half of the atoms that is furthest from the defect.", "bonds_and_near_distances_that_change_most_Å_from_-2_to_-3": ["O1–O12 5.306 → 4.397", "O10–O1 4.173 → 3.370", "O1–O13 5.295 → 4.534", "O1–O2 1.451 → 2.200", "Hf1–O2 2.751 → 2.272", "O1–Hf3 2.753 → 3.147", "Hf1–O15 2.009 → 2.148", "Hf2–O2 2.390 → 2.282", "Hf2–O14 2.041 → 2.120"], "columns": "atom | place at x = 0, in Å from the defect's middle | move to x = 1, in Å | moments at x = 0 and 1, in μB | Bader charges likewise", "nearest_atoms": ["O1 | -1.01 -1.36 -0.53 | 0.75 0.34 0.40 | 0.00 0.74 | -0.74 -0.84", "Ti1 | -0.88 2.51 0.62 | -0.01 0.01 0.00 | 0.00 0.00 | 2.35 2.35", "O2 | -2.31 -1.43 -1.17 | 0.13 -0.15 0.11 | 0.00 0.19 | -0.75 -1.32", "O3 | 0.50 1.53 0.82 | 0.02 0.06 -0.02 | 0.00 0.01 | -1.08 -1.08", "O4 | 0.03 4.00 -0.17 | -0.02 0.03 0.01 | 0.00 0.00 | -1.33 -1.33", "O5 | -0.36 3.20 2.40 | -0.01 0.00 0.02 | 0.00 0.00 | -1.32 -1.33", "Hf1 | -1.10 -2.90 0.81 | -0.03 0.19 -0.21 | 0.00 0.01 | 2.73 2.75", "Hf2 | -0.50 -0.29 -2.24 | -0.05 -0.08 0.13 | 0.00 0.01 | 2.72 2.74", "O6 | -1.71 1.19 -0.88 | -0.01 0.00 0.01 | 0.00 0.00 | -1.40 -1.40", "O7 | 1.12 0.62 -1.94 | -0.01 -0.03 -0.08 | 0.00 0.01 | -1.27 -1.28", "O8 | -2.17 1.00 1.75 | 0.01 0.00 -0.01 | 0.00 0.00 | -1.40 -1.40", "O9 | -2.66 3.67 1.50 | 0.01 0.00 0.00 | 0.00 0.00 | -1.41 -1.41", "O10 | 2.54 -1.63 1.65 | -0.01 0.00 0.00 | 0.00 0.00 | -1.34 -1.34", "O11 | 3.01 -1.72 -1.16 | 0.01 -0.01 -0.01 | 0.00 0.00 | -1.35 -1.34", "O12 | 3.03 1.12 1.85 | 0.00 0.00 0.00 | 0.00 0.00 | -1.36 -1.36", "O13 | 3.59 1.22 -1.05 | -0.01 -0.01 0.00 | 0.00 0.00 | -1.36 -1.36", "Hf3 | -3.27 0.06 0.15 | 0.04 -0.06 -0.04 | 0.00 0.00 | 2.76 2.77", "Hf4 | -2.87 -3.11 -2.56 | 0.02 0.06 0.05 | 0.00 0.01 | 2.76 2.76", "O14 | -1.33 1.04 -3.55 | 0.01 -0.02 0.04 | 0.00 0.00 | -1.41 -1.42", "O15 | -2.23 -4.26 1.77 | 0.04 0.06 -0.04 | 0.00 0.00 | -1.40 -1.42"]}, "curves_in_HSE06": {"columns": "x | Q in u½Å | the cell's energy in eV above its own minimum, of Ti_Hf–v_Hf(-2) | of Ti_Hf–v_Hf(-3). Brackets mark a point that the curve leaves out, as one charge's electrons are changing their state there or before it, and a dash one that wasn't obtained.", "points": ["-0.45 | -2.83 | 2.638 | (6.452)", "-0.35 | -2.20 | 1.436 | (5.246)", "-0.24 | -1.55 | 0.635 | (4.439)", "-0.15 | -0.93 | 0.207 | (4.005)", "0.00 | 0.00 | 0.000 | (3.788)", "0.12 | 0.79 | 0.109 | 3.135", "0.25 | 1.58 | 0.373 | 2.153", "0.38 | 2.37 | 0.719 | 1.395", "0.50 | 3.16 | 1.084 | 0.842", "0.62 | 3.95 | 1.416 | 0.455", "0.75 | 4.74 | 1.683 | 0.199", "0.88 | 5.53 | 1.882 | 0.050", "1.00 | 6.32 | (2.036) | 0.000", "1.21 | 7.64 | (2.281) | 0.153", "1.41 | 8.93 | (2.641) | 0.577", "1.67 | 10.55 | – | 1.500", "1.86 | 11.72 | – | 2.658"]}, "host_crystal": {"primitive_cell_Å": ["5.1136 0.0000 -0.0068", "0.0000 5.1816 0.0000", "-0.8647 0.0000 5.2237"], "supercell_matrix": [[-1, 2, -1], [1, 2, 1], [2, -1, -1]], "nearest_image_Å": 12.4, "means_over_directions_in_r²SCAN": {"optical_permittivity": 4.55, "static_permittivity": 17.6, "mean_longitudinal_optical_phonon_meV": 83}, "masses_of_one_band_and_valley_in_HSE06": {"electron": {"density_of_states": 1.6, "harmonic_mean": 1.3}, "hole": {"density_of_states": 3.1, "harmonic_mean": 2.7}}}, "notes_on_the_results": {"notes_with_values_in_HSE06_unless_they_name_another_method": ["This Ti_Hf–v_Hf(-2) lies 0.63 eV above the lowest that was found at that charge, and so is metastable. The level between the two charges' lowest states is at 2.33 eV from the valence band's edge.", "At the other charge's structure Ti_Hf–v_Hf(-2) has a lower electronic state than the one whose values are given: by 1.43 eV in HISS (net spin 2 μB) and 0.60 eV in r²SCAN (net spin 2 μB).", "Ti_Hf–v_Hf(-3) is never the lowest charge (a negative U), by at least 0.26 eV: -2 and -4 are equal at 2.08 eV from the valence band's edge.", "In HSE06, DD-r²SCAN, HISS and r²SCAN the carrier changes its orbital on the defect between the minima. The curves keep to one orbital, so barriers beyond that change are less sure.", "In HSE06, DD-r²SCAN, HISS and r²SCAN an atom moves by over 0.6 Å, so one straight vibration describes the change only roughly.", "In r²SCAN the relaxation energy of Ti_Hf–v_Hf(-2) is from a calculated point that the curves leave out, where the carrier has partly spread. The extended curve passes above it, at 1.30 eV, since the spreading lowers that point and the extension can overshoot, so the hole's barrier is rough."]}, "run_times": ["HSE06 relaxation and search for lower electronic states in our DFT code, 4 runs (143 atoms): 32 to 51 s each on one H100.", "HSE06 in our DFT code: both charges' relaxations, the points of both curves, and the searches for lower electronic states (143 atoms): 355 s on one H100.", "HSE06 relaxation of the perfect supercell, and band edges in the primitive cell, in our DFT code (144 atoms): 19 s on one H200.", "HSE06 electron–phonon couplings with the band edges in our DFT code (143 atoms): 79 s on one H100.", "DD-r²SCAN in our DFT code: both charges' relaxations, the points of both curves, and the searches for lower electronic states (143 atoms): 489 s on one H100.", "DD-r²SCAN relaxation of the perfect supercell, and band edges in the primitive cell, in our DFT code (144 atoms): 17 s on one H200.", "HISS in our DFT code: both charges' relaxations, the points of both curves, and the searches for lower electronic states (143 atoms): 600 s on one H100.", "HISS relaxation of the perfect supercell, and band edges in the primitive cell, in our DFT code (144 atoms): 49 s on one H200.", "r²SCAN in our DFT code: both charges' relaxations, the points of both curves, and the searches for lower electronic states (143 atoms): 1,708 s on 32 vCPUs (Intel Xeon 6975P-C).", "r²SCAN relaxation of the perfect supercell, and band edges in the primitive cell, in our DFT code (144 atoms): 20 s on 32 vCPUs (AMD EPYC)."]}